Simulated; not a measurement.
{"formula": "TcI2F2", "space_group": "Immm", "property": "effective masses", "method": {"name": "r²SCAN+rVV10 without spin–orbit coupling or phonons, as the bare bands' conductivity masses, averaged over each edge's carriers at 300 K", "program": "The DFT code and BoltzTraP2 26.3.1", "known_error": "We have no test on magnets, whose masses depend strongly on the functional."}, "notes": ["A carrier's mass is the harmonic mean over directions.", "The distance to the next band is the least at one k-point, among the states within 0.1 eV of the edge.", "Spin–orbit coupling on its heavy atoms can change the masses markedly.", "The moments are held in their order, which a real crystal may have lost at 300 K. Another order, even of nearly the same energy, can halve or double a heavy mass.", "The remaining notes are on the crystal's structure and ground state.", "Without a U, the gap in r²SCAN+rVV10 of a compound with moments on an open d shell can be several times too narrow.", "r²SCAN+rVV10 can choose the wrong magnetic order, or give one to a crystal that really has none."], "caution": "Some of these results are doubtful; see the notes after them.", "structure": {"cell": {"a": 7.222, "b": 7.898, "c": 8.112}, "sites": [["Tc", "4e", 0.2101, 0, 0], ["I", "4i", 0, 0, 0.2694], ["I", "4j", 0.5, 0, 0.2208], ["F", "8n", 0.2132, 0.2436, 0]], "relaxed_in": "r²SCAN+rVV10", "starting_structure": "a calculated one from the Alexandria database"}, "values": {"electron_mass_mₑ": 1.7, "electron_masses_by_direction_mₑ": {"along a": 0.72, "along c": 4.1, "along b": 13}, "electron_density_of_states_mass_mₑ": 3.6, "effective_density_of_conduction_states_at_300_K_per_cm3": 1.7e+20, "distance_to_the_next_conduction_band_of_its_spin_eV": 0.0, "hole_mass_mₑ": 1.9, "hole_masses_by_direction_mₑ": {"along b": 0.91, "along a": 2.8, "along c": 6.7}, "hole_density_of_states_mass_mₑ": 3.0, "effective_density_of_valence_states_at_300_K_per_cm3": 1.3e+20, "distance_to_the_next_valence_band_of_its_spin_eV": 0.03}, "ground_state": {"method": "r²SCAN+rVV10", "program": "dft", "energy_above_hull_meV_per_atom": 55, "magnetic_order": "antiferromagnetic"}, "notes_on_the_results": {"notes": ["The gap of these bands, 0.80 eV, is well under HSE06's, 1.60, so their edges may be other states than the real ones, or have other shapes.", "The magnetic cell is twice as large as the crystal's primitive cell. That folds the bands, so the next band can be the same one, brought from another wavevector."]}, "run_times": {"this_property": ["r²SCAN+rVV10 single point with band energies, 6 runs (20 atoms, 96 k-points, spin-polarised): from 23 s (bands at 34 k-points) to 2.2 min (bands at 320 k-points) on 16 vCPUs, summing to 6.9 min.", "BoltzTraP2, band interpolation and Boltzmann transport (20 atoms, 16 bands, 565 irreducible k-points): 15 s on 4 vCPUs (AMD EPYC).", "Together these used 1.9 vCPU-hours."]}}